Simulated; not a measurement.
{"formula": "Nb2Co3Zn", "space_group": "P6_3/mmc", "property": "magnetic moments under pressure", "method": {"name": "r²SCAN, from cells of slightly less and more volume with the shape and atoms relaxed, at 0 K", "program": "dft", "known_error": "In our tests of r²SCAN on three strongly magnetic metals, the net moment's fall with pressure was within 12% of the measured one in two of them, but three times too small in YFe₂, and in 29 crystals whose d ln m/d ln V was 1 or more, another meta-GGA found no magnetic order in half, and typically differed by a factor of two in the rest."}, "notes": ["The remaining notes are on the crystal's structure and ground state.", "r²SCAN puts the magnetic metals Cr, Fe and Co too low in energy beside many of their compounds, so one that has been made can seem unstable, most of all where that element is among its competing phases.", "r²SCAN can give a metal moments that are too large, or that the real one lacks, and can choose the wrong order."], "structure": {"cell": {"a": 4.815, "c": 8.112}, "sites": [["Nb", "4f", "1/3", "2/3", 0.068], ["Co", "6h", 0.8283, 0.6566, 0.25], ["Zn", "2a", 0, 0, 0]], "relaxed_in": "r²SCAN", "starting_structure": "a calculated one from the Alexandria database"}, "values": {"log_moment_slope_with_log_volume": 1.19, "hydrostatic_bulk_modulus_GPa": 183}, "ground_state": {"method": "r²SCAN", "program": "dft", "energy_above_hull_meV_per_atom": 68, "magnetic_order": "ferromagnetic"}, "notes_on_the_results": {"notes": ["With 2% less and more volume (steps of 0.02 in ln V), and the shape and atoms relaxed, in the same magnetic order, the pressure changes by +3.81 and −3.50 GPa, which is a bulk modulus of 183 GPa. Each 1% of volume changes a by 0.30% and c by 0.39%.", "The integral of the spin density's size, which is 1.23 μB per atom, changes by −2.48% when squeezed and by +2.29% when stretched, so d ln m/d ln V is 1.19. The net moment changes by −0.156 and +0.142 μB per formula unit."]}, "run_times": {"this_property": ["r²SCAN relaxation in a fixed cell, 5 runs (12 atoms, 600 k-points, spin-polarised): from 19 s (2 steps) to 51 s (3 steps) on 16 vCPUs (Intel Xeon), summing to 3.0 min."]}}